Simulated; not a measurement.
{"formula": "NiIrPt2", "space_group": "R3m", "property": "electric field gradients and quadrupole couplings", "method": {"name": "r²SCAN", "program": "our DFT code", "known_error": "In our tests on 74 crystals, none a known magnet or with a U, 83 quadrupole couplings lay typically 10% from the measured ones, but small ones can be far off, and in four salts with nearly degenerate d orbitals Fe's Mössbauer splittings were mostly 1.6 to 3 times too large."}, "notes": ["The gradients are for atoms at rest. Vzz is the tensor's principal value of largest size. A coupling is the size of eQVzz/h, for the isotope's tabulated quadrupole moment Q (Stone, IAEA, INDC(NDS)-0833, 2021). A site's number counts its element's sites in the structure's order. The gradients are calculated with harder PAW data than usual, which can change the gradients at elements other than Ir by about a tenth.", "Spin–orbit coupling is left out, which can move the gradients at and beside Ir and Pt. In our tests it moved some heavy elements' by next to nothing, and Bi's in Bi₂Se₃ by over half.", "The gradient at Ni and Ir is less sure than the known error says. In our repeats of gradients over 0.3 × 10²¹ V/m² that passed our other checks, our DFT code's and VASP's sizes differed by over a quarter at 17 of 48 sites of Ni and 12 of 44 of Ir, against 4% of all others.", "The gradients are those of the magnetic state, whose order, uneven filling of the orbitals or slight distortion can give a site a gradient or an asymmetry that the structure's symmetry forbids. Where it makes a site's atoms differ, the largest is given. An NQR line leaves out the hyperfine field of that order, which would split it.", "The remaining notes are on the crystal's structure and ground state.", "r²SCAN can give a metal moments that are too large, or that the real one lacks, and can choose the wrong order."], "caution": "Some of these results are doubtful; see the notes after them.", "structure": {"cell": {"a": 2.721, "c": 26.308}, "sites": [["Ni", "3a", 0, 0, 0], ["Ir", "3a", 0, 0, 0.2576], ["Pt", "3a", 0, 0, 0.5035], ["Pt", "3a", 0, 0, 0.7457]], "relaxed_in": "r²SCAN", "starting_structure": "a calculated one from the Alexandria database"}, "values": {"sites": {"Ni": {"Vzz_1e21_V_per_m2": -0.57, "asymmetry": 0.0, "isotope": "61Ni", "quadrupole_coupling_size_MHz": 2.23, "highest_NQR_line_MHz": 1.12}}}, "ground_state": {"method": "r²SCAN", "program": "our DFT code", "energy_above_hull_meV_per_atom": 83, "magnetic_order": "antiferromagnetic"}, "notes_on_the_results": {"notes": ["At Ir, a coarser mesh of k-points changes the gradient by 22%.", "By Löwdin's projections, Ir's d orbitals hold 7.93 electrons, and dxy + dx²−y² − (dxz + dyz)/2 − dz² is −0.13, with z along the axis of Vzz. These counts move charge from anions to cations, so they compare only between sites with like neighbours, and to about 0.03 electron. A positive imbalance makes Vzz more positive, but uneven p orbitals, which aren't counted, often outweigh it.", "The gradient at Pt1 and Pt2 is what is left of large parts that cancel. In our repeats of gradients over 0.3 × 10²¹ V/m² that passed our other checks, our DFT code's and VASP's sizes differed by over a quarter at 3 of 36 sites of Pd and 12 of 55 of Pt.", "At Ni, Pt1 and Pt2, a coarser mesh of k-points may change the gradient by up to a quarter, or by 0.04 × 10²¹ V/m² where it is small."]}, "run_times": {"this_property": ["Our DFT code, r²SCAN single point with electric field gradients, 2 runs (8 atoms, spin-polarised, 800 eV cutoff): 2.6 min (1,728 k-points) and 6.5 min (4,096 k-points) on 16 vCPUs (AMD EPYC).", "Our DFT code, r²SCAN single point (8 atoms, 1,728 k-points, spin-polarised): 73 s on 16 vCPUs (AMD EPYC).", "Together these used 2.7 vCPU-hours."]}}